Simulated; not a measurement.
{"formula": "FeV2O4", "space_group": "Fd-3m", "property": "the elastic constants, and the bulk, shear and Young's moduli", "method": {"name": "small strains, starting from the crystal as relaxed in optB88-vdW", "program": "VASP 6.6.1", "run_in": "optB88-vdW", "as_run": ["VASP strained the relaxed crystal, in optB88-vdW."], "in_general": "The cell is strained slightly along each independent direction, its atoms are relaxed, and the elastic constants are read from the stresses, in the ground state's own method and magnetic order. The moduli are Hill's means for a dense polycrystal at 0 K. They say how a perfect crystal gives at first, and nothing of when it yields or breaks. Our DFT code, VASP or ABINIT gives the forces and stresses, and our own scripts fit the constants to them. Outside our DFT code they also relax the atoms, and they correct VASP's stress for its cutoff.", "caveats": ["The ground state's runs didn't search the filling of the open d or f shell, so a state of lower energy, perhaps with a gap, may have been missed."]}, "notes": ["VASP strained the relaxed crystal, in optB88-vdW."], "values": {"bulk_modulus_in_GPa": 189, "shear_modulus_in_GPa": 42, "Young's_modulus_in_GPa": 116}, "structure": {"origin_choice": 2, "cell": {"a": 8.388}, "sites": [["Fe", "8a", 0.125, 0.125, 0.125], ["V", "16d", 0.5, 0.5, 0.5], ["O", "32e", 0.2588, 0.2588, 0.2588]], "relaxed_in": "optB88-vdW", "starting_structure": "a measured one from the Crystallography Open Database"}, "notes_on_the_results": {"notes": ["Elastic constants in GPa (atoms relaxed under strains of about 2%): C₁₁ = 229, C₁₂ = 169, C₄₄ = 51.8.", "A polycrystal, by Hill's mean: bulk modulus 189 GPa, shear modulus 41.5 GPa, Young's modulus 116 GPa, Poisson's ratio 0.40."]}, "run_times": {"this_calculation": ["The learned potential PET-OMat, finite-difference Hessian to precondition DFT's relaxation, 3 runs (14 atoms): 8 to 9 s each on 4 vCPUs (Intel Xeon), summing to 26 s.", "VASP, optB88-vdW relaxation in a fixed cell for the elastic constants, 3 runs (14 atoms, 10×10×10 k-mesh, spin-polarised): from 9.8 min (2 steps) to 65 min (5 steps) on 16 vCPUs, summing to 2.3 h.", "Together these used 36 vCPU-hours."]}}